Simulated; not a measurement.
{"formula": "Pd2RhSb", "space_group": "F-43m", "property": "plasma frequency and Fermi velocity", "method": {"name": "r²SCAN", "program": "The DFT code and BoltzTraP2 26.3.1", "known_error": "In our tests on 28 metals, its plasma frequencies missed the measured ones by 13% in the median and were mostly too high, most of all in the magnets Fe and FeSn, at 1.7 and 2.6 times the measured."}, "notes": ["BoltzTraP2 interpolated the bands from 120 irreducible k-points. The sums over the Fermi surface are at 300 K, without spin–orbit coupling. The plasma frequency is Drude's, unscreened. All electrons are taken to have one mean free path λ, which isn't calculated. Correlations that make electrons heavier are left out."], "values": {"plasma_frequency_eV": 6.03, "rms_fermi_velocity_1e5_m_per_s": 6.2, "resistivity_times_mean_free_path_1e-16_ohm_m2": 8.73}, "structure": {"cell": {"a": 6.33}, "sites": [["Pd", "4a", 0, 0, 0], ["Pd", "4c", 0.25, 0.25, 0.25], ["Rh", "4b", 0.5, 0.5, 0.5], ["Sb", "4d", 0.75, 0.75, 0.75]], "relaxed_in": "r²SCAN", "starting_structure": "a calculated one from the Open Quantum Materials Database"}, "ground_state": {"method": "r²SCAN", "program": "dft", "energy_above_hull_meV_per_atom": 78, "magnetic_order": "none"}, "notes_on_the_results": {"notes": ["On their own k-mesh, these sums have 0.57 states per eV and atom at the Fermi level."]}, "run_times": {"this_property": ["r²SCAN single point with band energies, 3 runs (4 atoms, 9×9×9 k-mesh): from 12 s (bands at 56 k-points) to 26 s (bands at 320 k-points) on 4 vCPUs (Intel Xeon), summing to 55 s.", "BoltzTraP2, band interpolation and Boltzmann transport, 2 runs (4 atoms, 3 bands): 9 s (56 irreducible k-points) and 9 s (120 irreducible k-points) on 4 vCPUs (Intel Xeon).", "Together these used 4.9 vCPU-minutes."]}}